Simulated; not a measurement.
{"formula": "BeSe", "space_group": "F-43m", "property": "an insulator's gap by self-consistent GW, with excitons in the screening", "method": {"name": "QSGW with the vertex, starting from the crystal as relaxed in r²SCAN", "program": "VASP 6.6.1; our DFT code", "as_run": ["QSGW with the vertex, by VASP on top of our DFT code's G₀W₀, on the structure that r²SCAN relaxed in our DFT code, without spin–orbit coupling or phonons. Starting from HSE06, the levels and orbitals are iterated in both G and the screening, first plainly and then with the attraction between electrons and holes in the screening."], "by_quantity": ["band gap, least direct gap: QSGW with the vertex"], "in_general": "Quasiparticle self-consistent GW, with a vertex that adds the attraction between electrons and holes to its screening, and so removes most of plain QSGW's excess. A like method missed measured gaps by 0.3 eV on average over 101 crystals (Großmann and colleagues, 2025). Spin–orbit coupling and phonons, which both narrow gaps, are left out. Our DFT code calculates the first step and VASP the further cycles. Our own scripts extrapolate the first step in plane waves and k-points, add the cycles' change, corrected for their coarse mesh, and interpolate onto denser bands."}, "notes": ["QSGW with the vertex, by VASP on top of our DFT code's G₀W₀, on the structure that r²SCAN relaxed in our DFT code, without spin–orbit coupling or phonons. Starting from HSE06, the levels and orbitals are iterated in both G and the screening, first plainly and then with the attraction between electrons and holes in the screening.", "The attraction between electrons and holes makes the electrons screen more strongly, and that is what narrows the gap."], "structure": {"cell": {"a": 5.163}, "sites": [["Be", "4a", 0, 0, 0], ["Se", "4c", 0.25, 0.25, 0.25]], "relaxed_in": "r²SCAN", "starting_structure": "a calculated one from the Materials Project"}, "values": {"band_gap_by_QSGW_with_the_vertex_in_eV": 4.38, "least_direct_gap_by_QSGW_with_the_vertex_in_eV": 6.08}, "notes_on_the_results": {"notes": ["Band gap by QSGW with the vertex: 4.38 eV, indirect, from Γ to X. The least direct gap is 6.08 eV, at Γ.", "Between the two edge states HSE06 gives a gap of 3.49 eV, one step of GW from it gives 4.42, QSGW gives 4.72 and QSGW with the vertex gives 4.38."], "on_the_method": {"caveats": ["The vertex's step is from 27 k-points, with 4 filled bands and 47 empty ones. The numerical error is about ±0.11 eV, its largest part from the first step's extrapolations."], "uncertainty_of_the_calculation": {"band gap": "0.11 eV"}}}, "run_times": {"this_calculation": ["Our DFT code, G₀W₀@HSE06 quasiparticle energies with their ground state, 2 runs (2 atoms, 87 bands, 100 eV screening cutoff): 16 s (128 k-points) and 39 s (4×4×4 k-mesh) on 4 vCPUs.", "Our DFT code, G₀W₀@r²SCAN quasiparticle energies with their ground state, 4 runs (2 atoms, 16 k-points): from 2 s (87 bands, 100 eV screening cutoff) to 84 s (1,158 bands, 600 eV screening cutoff) on 4 vCPUs, summing to 3.1 min.", "Our DFT code, r²SCAN single point with band energies, 2 runs (2 atoms, 7×7×7 k-mesh): 1 s (bands at 9 k-points) and 1 s (bands at 3 k-points) on 4 vCPUs (AMD EPYC)."]}}